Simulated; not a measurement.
{"formula": "BaCu2SnSeS3", "space_group": "P1", "property": "second-order optical susceptibility", "method": {"name": "r²SCAN perturbation theory to third order, for the electrons at low frequency with the ions held, on the structure from r²SCAN+rVV10", "program": "The DFT code, with our own scripts for the figures over directions", "known_error": "In our tests on CdTe, ZnGeP₂, GaAs and ZnO, whose gaps in r²SCAN are under 1.5 eV, the largest entries were 1.2, 1.2, 1.35 and 3.2 times those measured with infrared light (ZnO's by Zu et al., arXiv:2304.14532), and a smaller entry was far rougher."}, "notes": ["The response has local fields but no excitons, and keeps r²SCAN's own gap, which is about 1.2 eV on its k-mesh, though a mesh can miss the band edges.", "d is half of χ⁽²⁾, in Voigt's notation with x along a and y in the plane of a and b. Symmetry, and Kleinman's at low frequency, gives the entries that aren't listed, and all change sign in the inverted crystal.", "A powder's d is Kurtz and Perry's root mean square over orientations, which ignores phase matching. The largest d is a size, without its sign.", "Copper's filled 3d levels lie too high in r²SCAN, which often makes the gap far too narrow, so the electrons' response may be several times too large.", "Where a cation has a lone pair, as Pb, Bi and Sn can, r²SCAN can greatly overstate the polar distortion, as it did in PbTiO₃ and Sn₂P₂S₆.", "The values leave out spin–orbit coupling.", "The remaining notes are on the crystal's structure and ground state.", "r²SCAN+rVV10 puts Cu's and Ag's filled d levels too high, so such a compound's gap is typically 0.6 to 1.1 eV too narrow, and can close."], "caution": "The crystal's structure or ground state is in some doubt; see the notes after the results.", "values": {"powder_d_pm_per_V": 56.3, "largest_d_with_pump_and_harmonic_polarised_alike_pm_per_V": 78.6, "light_polarised_for_that_d": "at θ = 54° from z and φ = 14° from x", "d_pm_per_V": {"d23": 65.5, "d22": -51.9, "d11": 47.0, "d12": -34.7, "d31": 33.6, "d14": 9.14, "d13": 8.38, "d16": -6.61, "d32": 2.58, "d33": 0.01}, "refractive_indices_for_light_polarised": {"at θ = 69° from z and φ = −80° from x": 2.338, "at θ = 64° from z and φ = 180° from x": 2.702, "at θ = 34° from z and φ = 44° from x": 2.89}, "miller_ratio_pm_per_V": 0.256}, "structure": {"cell": {"a": 6.273, "b": 6.442, "c": 6.338, "alpha": 60.68, "beta": 60.45, "gamma": 79.04}, "sites": [["Ba", "1a", 0, 0, 0], ["Cu", "1a", 0.1981, 0.6132, 0.6552], ["Cu", "1a", 0.7738, 0.3732, 0.4918], ["Sn", "1a", 0.4936, 0.4932, 0.0094], ["Se", "1a", 0.4927, 0.8483, 0.5853], ["S", "1a", 0.1379, 0.4909, 0.4174], ["S", "1a", 0.5048, 0.1598, 0.9288], ["S", "1a", 0.8502, 0.4955, 0.0648]], "relaxed_in": "r²SCAN+rVV10", "starting_structure": "a calculated one from the Open Quantum Materials Database"}, "ground_state": {"method": "r²SCAN+rVV10", "program": "dft", "energy_above_hull_meV_per_atom": 34, "magnetic_order": "none"}, "notes_on_the_results": {"notes": ["Miller's ratio is the powder's d over the cube of the mean linear susceptibility. The run bounds its own numerical error at 0.08 pm/V in an entry of d.", "The remaining notes are on the crystal's structure and ground state.", "The crystal's relaxation moved far from the starting structure."]}, "run_times": {"this_property": ["r²SCAN DFPT Raman tensors and χ⁽²⁾ with their ground state (8 atoms, 4×4×4 k-mesh, 8×8×8 k-mesh for the density and further k-points of its own for the field's response): 11 min on 16 vCPUs (Intel Xeon)."]}}